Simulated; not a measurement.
{"formula": "BaMnBiF", "space_group": "P4/nmm", "property": "band gap and magnetic moments under pressure", "method": {"name": "r²SCAN+rVV10, from cells of slightly less and more volume with the shape and atoms relaxed, at 0 K", "program": "dft", "known_error": "In our tests of r²SCAN on nine mostly stiff crystals without moments, the gap's dE/d ln V was on average 1.0 eV from the measured one and its dE/dP 7 meV per GPa, though a soft crystal's error per GPa can be many times that, and those tests say nothing of a magnet's slopes."}, "notes": ["The slopes leave out spin–orbit coupling, which can change them.", "The remaining notes are on the crystal's structure and ground state.", "Without spin–orbit coupling, the gap in r²SCAN+rVV10 of a compound of Pb, Bi or Po can be far wider than the real one, as it is in PbTe and Bi₂Te₃.", "With spin–orbit coupling a gap in r²SCAN+rVV10 is usually too narrow, so it needn't be nearer the real one than the gap without.", "r²SCAN+rVV10 can choose the wrong magnetic order, or give one to a crystal that really has none."], "caution": "Some of these results are doubtful; see the notes after them.", "values": {"gap_slope_with_pressure_meV_per_GPa": -9.1, "gap_slope_with_log_volume_eV": 0.4, "least_direct_gap_slope_with_log_volume_eV": 0.5, "log_moment_slope_with_log_volume": 0.18, "hydrostatic_bulk_modulus_GPa": 44.2}, "structure": {"origin_choice": 2, "cell": {"a": 4.526, "c": 9.79}, "sites": [["Ba", "2c", 0.25, 0.25, 0.358], ["Mn", "2a", 0.75, 0.25, 0], ["Bi", "2c", 0.25, 0.25, 0.8259], ["F", "2b", 0.75, 0.25, 0.5]], "relaxed_in": "r²SCAN+rVV10", "starting_structure": "a calculated one from the Open Quantum Materials Database"}, "ground_state": {"method": "r²SCAN+rVV10", "program": "dft", "energy_above_hull_meV_per_atom": 0, "band_gap_eV": 1.02, "band_gap_with_spin_orbit_eV": 0.74, "magnetic_order": "antiferromagnetic"}, "notes_on_the_results": {"notes": ["With 2% less and more volume (steps of 0.02 in ln V), and the shape and atoms relaxed, in the same magnetic order, the pressure changes by +0.92 and −0.85 GPa, which is a bulk modulus of 44.2 GPa. Each 1% of volume changes a by 0.22% and c by 0.55%.", "The r²SCAN+rVV10 gap changes by −9 meV when squeezed and by +7 meV when stretched, so dE/d ln V is 0.40 eV and dE/dP is −9.1 meV per GPa.", "The least direct gap changes by −10 meV when squeezed and by +10 meV when stretched, so its dE/d ln V is 0.50 eV and its dE/dP is −11.4 meV per GPa.", "The integral of the spin density's size, which is 1.17 μB per atom, changes by −0.37% when squeezed and by +0.36% when stretched, so d ln m/d ln V is 0.18.", "A slope of under 1 eV in the volume is within the method's error, so even its sign is unsure."]}, "run_times": {"this_property": ["r²SCAN+rVV10 relaxation in a fixed cell, 7 runs (16 atoms, 98 k-points, spin-polarised): from 11 s (1 step) to 20 s (2 steps) on 16 vCPUs (AMD EPYC), summing to 1.9 min.", "r²SCAN+rVV10 single point with band energies, 3 runs (16 atoms, 98 k-points, bands at 26 k-points, spin-polarised): 17 to 19 s each on 16 vCPUs (AMD EPYC), summing to 54 s.", "Together these used 45 vCPU-minutes."]}}